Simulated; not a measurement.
{"formula": "Na4P4O12·4H2O", "space_group": "P-1", "property": "effective masses", "method": {"name": "r²SCAN without spin–orbit coupling or phonons, as the bare bands' conductivity masses, averaged over each edge's carriers at 300 K", "program": "The DFT code and BoltzTraP2 26.3.1", "known_error": "We have no test on bands as narrow as its holes', whose masses depend strongly on the functional, and whose real carriers often hop as small polarons, while in our tests the electrons' masses of 12 semiconductors were 8% off HSE06's."}, "notes": ["A carrier's mass is the harmonic mean over directions.", "The distance to the next band is the least at one k-point, among the states within 0.1 eV of the edge.", "A density-of-states mass gives the effective density of states at 300 K, and can lie under the conductivity mass where a band isn't parabolic.", "Values are capped at 50 mₑ. A heavier mass is only rough, and the interpolation's noise can make it far too light.", "Coordinates of k are in the reciprocal axes of the conventional cell.", "The remaining notes are on the crystal's structure and ground state.", "A real form can lie above another if it is made at high pressure or temperature. DFT can also misrank two forms, as r²SCAN puts rutile above anatase, and hcp Co above bcc.", "The gap in r²SCAN is typically 20 to 30% too narrow, by our tests."], "values": {"electron_mass_mₑ": 0.55, "electron_masses_by_direction_mₑ": {"at 18° from [1−10]": 0.58, "across that direction": 0.54}, "electron_density_of_states_mass_mₑ": 0.55, "effective_density_of_conduction_states_at_300_K_per_cm3": 1e+19, "conduction_bottom_at": "Γ", "distance_to_the_next_conduction_band_eV": 1.82, "hole_mass_mₑ": 22, "hole_masses_by_direction_mₑ": {"at 15° from [1−10]": 11, "at 19° from [110]": 29, "at 7° from the normal to the ab plane": "over 50"}, "hole_density_of_states_mass_mₑ": 13, "effective_density_of_valence_states_at_300_K_per_cm3": 1.1e+21, "valence_top_at": "zone-boundary point k = (0, 0.5, −0.5)", "distance_to_the_next_valence_band_eV": 0.01}, "structure": {"cell": {"a": 6.319, "b": 6.64, "c": 9.478, "alpha": 93.38, "beta": 103.51, "gamma": 107.63}, "sites": [["Na", "2i", 0.0709, 0.1696, 0.3683], ["Na", "2i", 0.2592, 0.4435, 0.0938], ["H", "2i", 0.1706, 0.8711, 0.0682], ["H", "2i", 0.2084, 0.7854, 0.926], ["H", "2i", 0.2108, 0.3402, 0.7724], ["H", "2i", 0.3295, 0.1932, 0.8469], ["P", "2i", 0.2475, 0.7266, 0.4103], ["P", "2i", 0.489, 0.9019, 0.7142], ["O", "2i", 0.0716, 0.8316, 0.4179], ["O", "2i", 0.1447, 0.7379, 0.0076], ["O", "2i", 0.1773, 0.5122, 0.3257], ["O", "2i", 0.3006, 0.9055, 0.7831], ["O", "2i", 0.2957, 0.1263, 0.1985], ["O", "2i", 0.3269, 0.3392, 0.8594], ["O", "2i", 0.3904, 0.7186, 0.5741], ["O", "2i", 0.4556, 0.8806, 0.356]], "relaxed_in": "r²SCAN", "starting_structure": "a measured one from the Crystallography Open Database"}, "ground_state": {"method": "r²SCAN", "program": "dft", "energy_above_hull_meV_per_atom": 31, "magnetic_order": "none"}, "notes_on_the_results": {"notes": ["Holes, whose edge lies at the zone-boundary point k = (0, 0.5, −0.5): 10.7 mₑ at 15° from [1−10], 28.6 at 19° from [110] and 150 at 7° from the normal to the ab plane, with a harmonic mean of 22.2. Their density-of-states mass, with all bands and valleys, is 12.6 mₑ. At the edge's own wavevector, the next band lies 0.08 eV lower. Among the states within 0.1 eV of the edge, that vertical distance falls to about 0.01 eV.", "The remaining notes are on the crystal's structure and ground state.", "The crystal lies 31 meV per atom above another structure of this formula, a measured one (COD 8000213) in space group P2_1/c."]}, "run_times": {"this_property": ["r²SCAN single point with band energies, 5 runs (32 atoms, 24 k-points): from 14 s (bands at 82 k-points) to 40 s (bands at 320 k-points) on 16 vCPUs (AMD EPYC), summing to 2.0 min.", "BoltzTraP2, band interpolation and Boltzmann transport (32 atoms, 9 bands, 508 irreducible k-points): 12 s on 4 vCPUs (AMD EPYC).", "Together these used 33 vCPU-minutes."]}}